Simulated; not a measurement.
{"formula": "C6H5NO5S", "space_group": "P-1", "property": "band gap", "method": {"name": "HSE06, without phonons or spin–orbit coupling, but for the values that name the coupling", "program": "dft", "known_error": "In our tests on crystals of molecules or rare-gas atoms, HSE06's gap was 2 to 4.6 eV narrower than our G₀W₀'s and 3.8 narrower than one measured band gap, though 0.3 above one edge of absorption."}, "notes": ["HSE06's band edges were sought on its k-mesh, at points where the ground state's bands lie at or near their edges, and where its own levels pointed to a narrower gap. So a place that symmetry doesn't fix is usually taken from those bands, and is only rough.", "Coordinates of k are in the reciprocal axes of the conventional cell."], "values": {"band_gap_eV": 4.77, "gap_type": "indirect", "valence_top_at": "near k = (0.59, 0.32, −0.12)", "conduction_bottom_at": "near k = (0.28, 0.28, 0.54)", "least_direct_gap_eV": 4.81, "least_direct_gap_at": "zone-boundary point k = (0.5, 0, −0.5)", "band_gap_with_spin_orbit_eV": 4.77}, "structure": {"cell": {"a": 6.721, "b": 7.773, "c": 8.622, "alpha": 61.34, "beta": 84.53, "gamma": 65.39}, "sites": [["C", "2i", 0.0962, 0.1975, 0.2693], ["C", "2i", 0.0911, 0.471, 0.3218], ["C", "2i", 0.1278, 0.4017, 0.7498], ["C", "2i", 0.1241, 0.6803, 0.8044], ["C", "2i", 0.2359, 0.4801, 0.8103], ["C", "2i", 0.2507, 0.7532, 0.875], ["H", "2i", 0.1892, 0.5174, 0.3732], ["H", "2i", 0.2126, 0.2448, 0.7572], ["H", "2i", 0.2242, 0.879, 0.0282], ["H", "2i", 0.3543, 0.1849, 0.3875], ["H", "2i", 0.4077, 0.3842, 0.8663], ["O", "2i", 0.1201, 0.8184, 0.3775], ["O", "2i", 0.1415, 0.8299, 0.9793], ["O", "2i", 0.3373, 0.9437, 0.1395], ["O", "2i", 0.4365, 0.7318, 0.8425], ["O", "2i", 0.4476, 0.8516, 0.4389], ["N", "2i", 0.1925, 0.2771, 0.3307], ["S", "2i", 0.2664, 0.9248, 0.3104]], "relaxed_in": "r²SCAN+rVV10", "starting_structure": "a measured one from the Crystallography Open Database"}, "ground_state": {"method": "r²SCAN+rVV10", "program": "dft", "energy_above_hull_meV_per_atom": 213, "band_gap_eV": 3.58, "magnetic_order": "none"}, "notes_on_the_results": {"notes": ["Spin–orbit coupling doesn't change the gap in r²SCAN on this structure, and so is taken not to change HSE06's.", "The remaining notes are on the crystal's structure and ground state.", "Its volume ends 5% smaller than in the measured structure from which it began. The calculation leaves out thermal and zero-point expansion."]}, "run_times": {"this_property": ["HSE06 single point with band energies (36 atoms, 18 k-points, bands at 8 k-points): 26 s on 16 vCPUs (AMD EPYC).", "r²SCAN single point, 2 runs (36 atoms): 5 s (36 k-points) and 12 s (120 k-points) on 16 vCPUs (AMD EPYC).", "r²SCAN single point with band energies, 2 runs (36 atoms, 36 k-points): 12 s (bands at 52 k-points) and 13 s (bands at 126 k-points) on 16 vCPUs (AMD EPYC).", "r²SCAN+SOC single point with band energies (36 atoms, 36 k-points, with a search for the band edges over many further k-points): 28 s on 16 vCPUs (AMD EPYC).", "Together these used 26 vCPU-minutes.", "Of these, the runs added for a study of the band edges with spin–orbit coupling (methods run: r²SCAN, r²SCAN+SOC) used 19 vCPU-minutes.", "A calculation may also rest on runs that weren't added for it."]}}